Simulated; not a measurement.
{"what": "the Hf 4f, Ti 2p, N 1s and O 1s XPS lines at a defect", "defect": "a vacancy of O", "place": "1.5 Å from the electrode's outer plane at interface 1", "stack": "orthorhombic Hf₀.₅Zr₀.₅O₂ between TiN(111) electrodes with 5.6 more O per nm²", "series": ["XPS lines: A vacancy of O (3-fold in the interior), in a stack of orthorhombic Hf₀.₅Zr₀.₅O₂ between TiN(111) electrodes with 5.6 more O per nm², by its depth", "XPS lines: A vacancy of O at the interface, for orthorhombic Hf₀.₅Zr₀.₅O₂ between electrodes, by the electrode", "XPS lines: A vacancy of O (4-fold in the interior), in a stack of orthorhombic Hf₀.₅Zr₀.₅O₂ between TiN(111) electrodes with 5.6 more O per nm², by its depth"], "model": "The clean cell has 374 atoms and an area of 160 Å², with sides of 15.2 and 10.5 Å. It repeats the electrode and the oxide with no vacuum, so it's a shorted capacitor with two interfaces, whose outer planes of metal are 18.1 Å apart. The electrode is 7 atomic planes of rock-salt TiN(111), ending in Ti. It's strained by +1.6% and +1.3% in the plane, to fit the oxide, which has r²SCAN's lattice. The oxide has 9 O atoms beyond its formula for each interface. Its interior is polarised across the layers, from interface 2 towards interface 1, and its planes of Hf and Zr alternate. From interface 1 to 2, its planes of 12 cations have 20, 24, 25, 24, 24, 24 and 21 O atoms before, between and after them. The oxide's first layer at interface 1 is polarised the other way, which makes a head-to-head wall about 5 Å in, with an extra O atom. The learned potential PET-MAD annealed its faces from 2200 K, with springs that kept the electrode whole and the layers from mixing. r²SCAN took the lowest of 3 such stacks, tried 14 local disturbances on it (none of the last round lowered it by over 0.06 eV), and relaxed its atoms and period. It is one model, and a real interface has many structures. The Zr atoms at the head-to-head wall can trap electrons, which then count in the charge state of a defect beside them.", "method": "XPS binding energies by ΔSCF in VASP 6.6.1, with plane waves to 420 eV and PAW potentials, in the meta-GGA r²SCAN, the meta-GGA LAK and the GGA PBEsol, each self-consistent. A binding energy is the total energy with one core electron taken from one atom, less the ground state's, with the atoms held. The valence electrons relax about the hole. The hole is spherical and has no spin, and the other core electrons are frozen, so there are no multiplets, spin–orbit splittings, satellites or widths. The structures were relaxed beforehand in our DFT code's r²SCAN. The runs have the one k-point (¼, ¼, 0), 0.2 eV of Gaussian smearing and no spin. The electron goes to the Fermi level, so the cell stays neutral. The hole's periodic images are removed by this study's own model of a Gaussian charge between grounded plates, with the oxide's calculated optical permittivity. The metal's electrons screen the hole, partly on its own atom, whose gain is counted in the bands within about 1 eV of the Fermi level. Holes are made only in the metal and within about 5.5 Å of it, since in so small a cell a further one and its images can pull the oxide's conduction band down to the Fermi level. The defect has the lowest form that a search found near its site, from starts that were built by rule or proposed by learned potentials. It's named as it was built, and its bonds show what it became. Only a few of the added and near atoms have a hole. Most near ones were picked for a bond to an added atom or for the largest change of their potential in our DFT code, so they aren't typical. The Fermi level sets its charge. Its own images are removed by that model too, with the static permittivity and a charge that is fitted to the far atoms' levels. The PAW files are Hf_sv_GW, N, O, Ti_sv and Zr_sv. Where mixing didn't settle, a run went on by direct minimisation, and any error from FEXCP is that first try's.", "known_errors": "Against measurements, this study's HSE06 values (r²SCAN's at metals) were off on average by 0.32 eV (28.4%) in 55 shifts of atoms at interfaces or defects (with the right sign in 50 of the 51 of 0.3 eV or more), 0.33 eV (12.1%) in 16 shifts between layers (with the right sign in 16 of the 16 of 0.3 eV or more) and 0.42 eV (42% of a typical shift of 1 eV) in 38 lines counted from another element's or from a metal's Fermi level. Our marks are 25% with nine right signs in ten for each of the first two groups, and 0.5 eV for the third. By those, the first misses. Without GeO₂'s values, whose miss led us to change Ge's PAW file, the first group was 0.29 eV (26.6%) off, and the first misses. 49 more measured values have no calculated one. A measured peak's assignment to a bonding is itself often inferred, and some were measured on another shell, as Ga's and Ge's 3d. Of the shifts in the first two groups, O's 12 were 0.50 eV (32.1%) off. As a test of the frozen core, HSE06's shifts between gas molecules were set against all-electron ΔSCF in PySCF: Hf 4f was, on average over 3 shifts, 0.29 eV (21%) too large; Ti 2p was, in one shift, 0.29 eV (7%) too large; N 1s was, on average over 5 shifts, 0.07 eV (2%) off; O 1s was, on average over 15 shifts, 0.02 eV (1%) off. The oxide's binding energies include this model's interface dipole, and are probably too high: against 18 measurements, such stacks' barriers for electrons in our DFT code's HSE06 were 0.8 eV off on average (25%) with oxidised interfaces and 1.3 eV (42%) with stoichiometric ones, mostly too low. In r²SCAN, in two stacks on Ru, a 4 × 4 mesh of k-points lowered the metal's line by 0.12 to 0.13 eV, which can be most of a metal atom's shift, and six of the oxide's by up to 0.06 eV (6% of a shift of 1 eV). In four stacks, twice the area moved eight of the oxide's lines by −0.07 to +0.12 eV. It raised most those whose hole draws part of an electron into the oxide, as happens where the barrier is low. ", "notes": ["With the defect, N106 lies 3.0 Å from its own site in the clean stack; N106 has moved onto the site of O146; 4 bonds beyond the defect's own atoms have formed or broken, so the changes include a rearrangement of the stack.", "The oxide's first layer at interface 1 is polarised the other way, which makes a head-to-head wall about 5 Å in, with an extra O atom. The Zr atoms at the head-to-head wall can trap electrons, which then count in the charge state of a defect beside them.", "No value is given where the hole and its periodic images pull an empty level of the oxide down to the Fermi level, and so draw electrons from the metal, which sudden photoemission need not do. That is so in r²SCAN, LAK and PBEsol for Hf299 in the clean stack, Hf303 in the clean stack, Hf308 in the clean stack, O186 in the clean stack, O174 in the clean stack and O182 in the clean stack, and in PBEsol for O182 with the defect.", "A hole within 3.5 Å of the metal can take much of an electron from it. Its value is then that of this well-screened state, which lies up to about 1 eV under the poorly screened one, may hold only part of the line's intensity, and doesn't count in a mean line. That is so in r²SCAN, LAK and PBEsol for Hf159 in the clean stack and Hf159 with the defect."], "conventions": "A shift is positive where the binding energy is higher, and counts from a layer's mean line in the clean stack: Hf 4f and O 1s from that of the orthorhombic Hf₀.₅Zr₀.₅O₂ and Ti 2p and N 1s from that of the electrode. A mean line is that of the layer's regular inner atoms, with their mean initial state and the mean screening of up to three of them. In the oxide they are those 3 to 5.5 Å from the metal, which screens them more than it would a thick film, and so unevenly that this zero is uncertain by a few tenths of an eV. A shift's initial-state part is that of the core's Kohn–Sham level in the ground state, and its final-state part is the rest, which comes from how the hole is screened. Each binding energy is calculated as a difference from the same line in a gas, and put on an absolute scale by the measured Ti 2p₃/₂ at 465.4 eV in TiCl₄ (as given in Kahk, Faraday Discuss., 236, 364, 2022), N 1s at 405.56 eV in NH₃ (as given in Huang, J. Chem. Theory Comput., 20, 7990, 2024) and O 1s at 539.9 eV in H₂O (as given in Huang, J. Chem. Theory Comput., 20, 7990, 2024). A shift uses no measured value. Bader charges are our DFT code's, in r²SCAN, without the hole. Atoms keep their numbers in the clean stack. A depth counts from the plane that divides two layers, which an interface's own atoms can lie on either side of. Added atoms follow the last. A change is an atom's binding energy with the defect, less its own in the clean stack. Places in Å count from the defect's centre, with z across the layers.", "mean_lines_of_the_clean_stack": [{"line": "Ti 2p", "layer": "electrode", "inner_atoms": 40, "of_which_a_hole_counts_in_the_mean": 1, "shift_eV": "the zero", "Ti 2p₃/₂ binding energy from the Fermi level, eV": {"r²SCAN": 455.15, "LAK": 455.02, "PBEsol": 455.59}, "standard_deviation_of_their_initial_state_shifts_in_PBEsol_eV": 0.03}, {"line": "N 1s", "layer": "electrode", "inner_atoms": 20, "of_which_a_hole_counts_in_the_mean": 1, "shift_eV": "the zero", "N 1s binding energy from the Fermi level, eV": {"r²SCAN": 396.98, "LAK": 396.9, "PBEsol": 397.24}, "standard_deviation_of_their_initial_state_shifts_in_PBEsol_eV": 0.02}, {"line": "Hf 4f", "layer": "orthorhombic Hf₀.₅Zr₀.₅O₂", "inner_atoms": 12, "of_which_a_hole_counts_in_the_mean": 0, "shift_eV": "the zero", "standard_deviation_of_their_initial_state_shifts_in_PBEsol_eV": 0.11}, {"line": "O 1s", "layer": "orthorhombic Hf₀.₅Zr₀.₅O₂", "inner_atoms": 49, "of_which_a_hole_counts_in_the_mean": 1, "shift_eV": "the zero", "O 1s binding energy from the Fermi level, eV": {"r²SCAN": 531.78, "LAK": 531.75, "PBEsol": 531.77}, "standard_deviation_of_their_initial_state_shifts_in_PBEsol_eV": 0.37, "part of the line that is screening by the other layers, in the continuum model, eV": -0.31}], "the_same_atoms_in_the_clean_stack": [{"atom": "Hf159", "place": "2.8 Å into the orthorhombic Hf₀.₅Zr₀.₅O₂ from the electrode's outer plane at interface 1", "bonds_angstrom": {"O172": 1.995, "O175": 2.092, "O146": 2.1, "O182": 2.169, "O181": 2.212, "O357": 2.218, "O360": 2.352}, "bader_charge": 2.67, "Hf 4f binding energy from the Fermi level, less that of gaseous HfF₄ from the vacuum, eV": {"r²SCAN": -8.12, "LAK": -7.96, "PBEsol": -8.15}, "its_gain_of_electrons_with_the_hole_in_r²SCAN": 0.7}, {"atom": "Ti127", "place": "in the electrode's outer plane at interface 1", "bonds_angstrom": {"N107": 2.048, "N102": 2.066, "N106": 2.086, "O361": 2.131, "O146": 2.156, "O145": 2.179}, "bader_charge": 1.77, "Ti 2p shift, eV": {"r²SCAN": -0.27, "LAK": -0.3, "PBEsol": -0.23}, "parts_of_PBEsol's_shift_eV": {"initial_state": -0.04, "final_state": -0.19}, "Ti 2p₃/₂ binding energy from the Fermi level, eV": {"r²SCAN": 454.88, "LAK": 454.72, "PBEsol": 455.37}}, {"atom": "N106", "place": "1.1 Å into the electrode from the electrode's outer plane at interface 1", "bonds_angstrom": {"Ti131": 2.054, "Ti126": 2.057, "Ti127": 2.086, "Ti84": 2.104, "Ti88": 2.124, "Ti89": 2.128}, "bader_charge": -1.88, "N 1s shift, eV": {"r²SCAN": 0.59, "LAK": 0.59, "PBEsol": 0.55}, "parts_of_PBEsol's_shift_eV": {"initial_state": 0.41, "final_state": 0.14}, "N 1s binding energy from the Fermi level, eV": {"r²SCAN": 397.57, "LAK": 397.49, "PBEsol": 397.79}}, {"atom": "O182", "place": "4.2 Å into the orthorhombic Hf₀.₅Zr₀.₅O₂ from the electrode's outer plane at interface 1", "bonds_angstrom": {"Hf157": 2.158, "Zr194": 2.16, "Hf159": 2.169, "Zr193": 2.22}, "bader_charge": -1.38}], "with_the_defect": [{"place": "1.5 Å outside the electrode's outer plane at interface 1", "new_bonds_angstrom": {"N106–Ti128": 2.24, "N106–Hf157": 2.24, "N106–Hf159": 2.09}, "broken_bonds_angstrom": {"Ti84–N106": 4.78, "Ti88–N106": 4.85, "Ti89–N106": 3.78, "N106–Ti126": 3.63}, "atoms_with_a_hole": [{"atom": "Hf159", "which": "2.1 Å from the defect's centre", "place": "2.8 Å into the orthorhombic Hf₀.₅Zr₀.₅O₂ from the electrode's outer plane at interface 1", "bonds_angstrom": {"O172": 2.053, "N106": 2.086, "O175": 2.114, "O182": 2.182, "O181": 2.229, "O357": 2.236, "O360": 2.401}, "bader_charge": 2.59, "Hf 4f binding energy from the Fermi level, less that of gaseous HfF₄ from the vacuum, eV": {"r²SCAN": -8.65, "LAK": -8.49, "PBEsol": -8.64}, "its_gain_of_electrons_with_the_hole_in_r²SCAN": 0.55, "change_eV": {"r²SCAN": -0.52, "LAK": -0.52, "PBEsol": -0.49}, "parts_of_PBEsol's_change_eV": {"initial_state": -0.49, "final_state": 0.0}}, {"atom": "Ti127", "which": "2.1 Å from the defect's centre", "place": "in the electrode's outer plane at interface 1", "bonds_angstrom": {"N107": 2.073, "N106": 2.074, "N102": 2.128, "O361": 2.129, "O145": 2.196}, "bader_charge": 1.46, "Ti 2p shift, eV": {"r²SCAN": -0.56, "LAK": -0.55, "PBEsol": -0.54}, "parts_of_PBEsol's_shift_eV": {"initial_state": -0.44, "final_state": -0.1}, "Ti 2p₃/₂ binding energy from the Fermi level, eV": {"r²SCAN": 454.6, "LAK": 454.47, "PBEsol": 455.06}, "change_eV": {"r²SCAN": -0.28, "LAK": -0.25, "PBEsol": -0.31}, "parts_of_PBEsol's_change_eV": {"initial_state": -0.39, "final_state": 0.08}}, {"atom": "N106", "which": "0.0 Å from the defect's centre", "place": "1.5 Å outside the electrode's outer plane at interface 1", "bonds_angstrom": {"Ti127": 2.074, "Hf159": 2.086, "Ti131": 2.233, "Hf157": 2.235, "Ti128": 2.237}, "bader_charge": -1.85, "N 1s shift, eV": {"r²SCAN": 0.22, "LAK": 0.23, "PBEsol": 0.15}, "parts_of_PBEsol's_shift_eV": {"initial_state": -0.09, "final_state": 0.24}, "N 1s binding energy from the Fermi level, eV": {"r²SCAN": 397.19, "LAK": 397.13, "PBEsol": 397.39}, "change_eV": {"r²SCAN": -0.37, "LAK": -0.36, "PBEsol": -0.4}, "parts_of_PBEsol's_change_eV": {"initial_state": -0.5, "final_state": 0.1}}, {"atom": "O182", "which": "2.8 Å from the defect's centre", "place": "4.3 Å into the orthorhombic Hf₀.₅Zr₀.₅O₂ from the electrode's outer plane at interface 1", "bonds_angstrom": {"Zr194": 2.138, "Zr193": 2.181, "Hf159": 2.182, "Hf157": 2.187}, "bader_charge": -1.38, "O 1s shift, eV": {"r²SCAN": -0.08, "LAK": -0.08}, "O 1s binding energy from the Fermi level, eV": {"r²SCAN": 531.71, "LAK": 531.67}, "its_gain_of_electrons_with_the_hole_in_r²SCAN": 0.0}], "near_atoms_angstrom": {"N106": [-0.03, 0.01, -0.01], "Hf159": [1.28, 0.9, 1.33], "Ti127": [-1.39, -0.67, -1.43], "Ti131": [1.55, -0.81, -1.36], "Hf157": [-1.18, -1.26, 1.43], "Ti128": [0.07, 1.77, -1.38], "O182": [-0.08, 0.05, 2.8], "O361": [-1.42, -2.45, -0.25], "O145": [-2.98, 0.23, -0.22], "O360": [3.03, -0.02, -0.03], "N107": [-1.41, 1.04, -2.59], "N111": [1.62, 0.97, -2.51], "O357": [1.82, 2.61, 0.0], "O148": [1.8, -2.66, 0.01], "O359": [-1.42, 2.87, -0.26], "O175": [2.17, -0.68, 2.43], "O181": [0.03, 2.51, 2.24]}, "PBEsol's initial-state changes of the near atoms' lines, with no hole, eV": {"N106 1s": -0.5, "Hf159 4f": -0.49, "Ti127 2p": -0.39, "Ti131 2p": -0.27, "Hf157 4f": -0.27, "Ti128 2p": 0.02, "O182 1s": -0.15, "O361 1s": -0.02, "O145 1s": -0.03, "O360 1s": 0.0, "N107 1s": -0.05, "N111 1s": -0.05, "O357 1s": -0.12, "O148 1s": 0.02, "O359 1s": -0.12, "O175 1s": -0.13, "O181 1s": -0.08}}], "agreement_of_the_functionals_on_the_changes": {"margin": 0.1, "all methods": {"on_each_atom's_sign": {"agree": 3, "disagree": 0}, "on_each_pair's_order": {"agree": 1, "disagree": 0, "too_close_to_tell": 2}}, "LAK against r²SCAN": {"on_each_atom's_sign": {"agree": 3, "disagree": 0}, "on_each_pair's_order": {"agree": 2, "disagree": 0, "too_close_to_tell": 1}, "mean_difference": 0.0133, "mean_absolute_difference_as_percent_of_the_mean_size": 3.4, "mean_absolute_difference_in_changes_between_atoms_as_percent_of_their_mean_size": 12.5}, "PBEsol against r²SCAN": {"on_each_atom's_sign": {"agree": 3, "disagree": 0}, "on_each_pair's_order": {"agree": 1, "disagree": 0, "too_close_to_tell": 2}, "mean_difference": -0.01, "mean_absolute_difference_as_percent_of_the_mean_size": 7.7, "mean_absolute_difference_in_changes_between_atoms_as_percent_of_their_mean_size": 25.0}}, "median minutes for one hole on 32 CPUs, with each functional starting from the last one's orbitals": {"PBEsol": 30.0, "r²SCAN": 27.4, "LAK": 21.9}, "run_times": ["single points of the ground state in VASP, in PBEsol, then r²SCAN, then LAK, 2 runs (373 to 374 atoms): 4,319 to 4,543 s each on 32 vCPUs (AMD EPYC).", "single points with a core hole in VASP, in PBEsol, then r²SCAN, then LAK, 16 runs (373 to 374 atoms): 2,903 to 10,112 s each on 32 vCPUs (AMD EPYC, Intel Xeon)."]}